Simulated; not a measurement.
{"formula": "Ce2MnN3", "space_group": "Immm", "property": "electric field gradients and quadrupole couplings", "method": {"name": "r²SCAN", "program": "dft", "known_error": "In our tests on 74 crystals, none a known magnet or with a U, 83 quadrupole couplings lay typically 10% from the measured ones, but small ones can be far off, and in four salts with nearly degenerate d orbitals Fe's Mössbauer splittings were mostly 1.6 to 3 times too large."}, "notes": ["The gradients are for atoms at rest. Vzz is the tensor's principal value of largest size. A coupling is the size of eQVzz/h, for the isotope's tabulated quadrupole moment Q (Stone, IAEA, INDC(NDS)-0833, 2021). A site's number counts its element's sites in the structure's order.", "Spin–orbit coupling is left out, which can move the gradients at and beside Ce. In our tests it moved some heavy elements' by next to nothing, and Bi's in Bi₂Se₃ by over half.", "The gradients are those of the magnetic state, whose order, uneven filling of the orbitals or slight distortion can give a site a gradient or an asymmetry that the structure's symmetry forbids. Where it makes a site's atoms differ, the largest is given. An NQR line leaves out the hyperfine field of that order, which would split it.", "The remaining notes are on the crystal's structure and ground state.", "r²SCAN leaves the 4f electron of trivalent Ce at the Fermi level, which can make an insulator a metal. A partly filled 4f shell has several states in r²SCAN, and a calculation can end in one that is up to 0.1 eV per atom above the lowest.", "r²SCAN can give a metal moments that are too large, or that the real one lacks, and can choose the wrong order."], "caution": "Some of these results are doubtful; see the notes after them.", "structure": {"cell": {"a": 3.492, "b": 3.786, "c": 12.468}, "sites": [["Ce", "4i", 0, 0, 0.353], ["Mn", "2a", 0, 0, 0], ["N", "2d", 0.5, 0, 0.5], ["N", "4i", 0, 0, 0.1628]], "relaxed_in": "r²SCAN", "starting_structure": "a measured one from the Crystallography Open Database"}, "values": {"sites": {"Ce": {"Vzz_1e21_V_per_m2": null}, "Mn": {"Vzz_1e21_V_per_m2": -5.51, "asymmetry": 0.74, "Vzz_axis": "along b (towards a neighbouring N)", "isotope": "55Mn", "quadrupole_coupling_size_MHz": 44.0, "highest_NQR_line_MHz": 12.1}, "N1": {"Vzz_1e21_V_per_m2": -1.14, "asymmetry": 0.06, "isotope": "14N", "quadrupole_coupling_size_MHz": 0.561, "highest_NQR_line_MHz": 0.43}, "N2": {"Vzz_1e21_V_per_m2": 0.64, "asymmetry": 0.74, "isotope": "14N", "quadrupole_coupling_size_MHz": 0.315, "highest_NQR_line_MHz": 0.295}}}, "ground_state": {"method": "r²SCAN", "program": "dft", "energy_above_hull_meV_per_atom": 0, "magnetic_order": "antiferromagnetic"}, "notes_on_the_results": {"notes": ["In 10²¹ V/m², Vzz comes out as −3.79 (asymmetry 0.27) at Ce. That isn't given as a value, since the f shell may be partly filled, and this calculation can't be relied on for which of its orbitals are filled.", "By Löwdin's projections, Mn's d orbitals hold 5.42 electrons, and dxy + dx²−y² − (dxz + dyz)/2 − dz² is +0.19, with z along the axis of Vzz. These counts move charge from anions to cations, so they compare only between sites with like neighbours, and to about 0.03 electron. A positive imbalance makes Vzz more positive, but uneven p orbitals, which aren't counted, often outweigh it.", "At N1 and N2, a coarser mesh of k-points may change the gradient by up to a quarter, or by 0.04 × 10²¹ V/m² where it is small."]}, "run_times": {"this_property": ["r²SCAN single point with electric field gradients, 2 runs (12 atoms, spin-polarised): 43 s (560 k-points) and 76 s (1,120 k-points) on 16 vCPUs (AMD EPYC).", "r²SCAN single point (12 atoms, 560 k-points, spin-polarised): 50 s on 16 vCPUs (AMD EPYC).", "Together these used 45 vCPU-minutes."]}}